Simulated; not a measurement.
{"formula": "BaAgZn", "space_group": "P6_3/mmc", "property": "optical response and colour of a metal", "method": {"name": "r²SCAN", "program": "dft", "known_error": "In our tests on 21 metals, its reflectance near 633 nm missed the measured one by 4 percentage points in the median, but by 19 to 28 in copper, TiN and AuAl₂, and in an earlier test by 38 in VN."}, "notes": ["The spectrum is that of independent particles, without local fields or spin–orbit coupling. The free electrons' damping isn't calculated, but taken as 0.1 eV. The transitions between bands are smeared by 0.1 eV, and their lifetimes, which would smooth peaks and dips, are left out.", "A reflectance is a flat surface's at normal incidence, and the colour is that of its mirror reflection in daylight. They and ε are means over polarisations. The film is free-standing and has that mean ε, and the sunlight is AM1.5G. The sphere is far smaller than the wavelength, and a value for a range is a mean over photon energy.", "r²SCAN puts the filled d bands of Ag too high, so any transitions from them begin too low, in a true metal by some tenths of an eV.", "The lowest plasmon is taken as the first energy at which ε₁ rises through zero with an ε₂ under 2, or under 5 if that zero is sharp. The strongest peak of energy loss can lie far higher."], "values": {"unscreened_plasma_energy_of_free_electrons_eV": 4.78, "least_unscreened_plasma_energy_over_polarisations_eV": 4.01, "polarisation_of_plasmon_and_onset": "across c", "lowest_plasmon_eV": 7.45, "interband_onset_eV": null, "reflectance_percent": {"450 nm": 62, "550 nm": 66, "633 nm": 69, "650 nm": 69}, "permittivity_at_633_nm": {"ε1": -12, "ε2": 10}, "interband_ε2": {"0.5 eV": 36, "0.75 eV": 38, "1 eV": 38, "1.25 eV": 20, "1.5 eV": 14, "2 eV": 9.0, "3 eV": 3.1, "5 eV": 3.4}, "plasmonic_quality_−ε1/ε2_at_633_nm": 1.2, "colour_CIELAB": {"L*": 85, "a*": 1, "b*": 4, "C*": 4}, "sunlight_absorbed_by_an_opaque_piece_percent": 31, "daylight_through_a_10_nm_film_percent": 44, "width_of_hyperbolic_range_eV": 0.0, "absorption_of_a_small_sphere_in_water_um2_per_um3": {"400 to 700 nm": 36, "700 to 1350 nm": 6.2}, "mean_interband_ε2_from_800_to_2500_nm": 29}, "structure": {"cell": {"a": 4.708, "c": 9.036}, "sites": [["Ba", "2a", 0, 0, 0], ["Ag", "2c", "1/3", "2/3", 0.25], ["Zn", "2d", "1/3", "2/3", 0.75]], "relaxed_in": "r²SCAN", "starting_structure": "a calculated one from the Alexandria database"}, "ground_state": {"method": "r²SCAN", "program": "dft", "energy_above_hull_meV_per_atom": 19, "magnetic_order": "none"}, "notes_on_the_results": {"notes": ["The free electrons' plasma energy is 4.78 eV (5.1 across c and 4.0 along c). The plasmon is given for light polarised across c, where the crystal conducts best. That polarisation's ε₁ first rises through zero at 4.43 eV, but with an ε₂ of 3.1 that is too damped to count as a plasmon. With such a loss a zero counts only if its width is under a fifth of its energy, and this one's width is 2.07 eV. The lowest zero that is sharp, or has little loss, is the plasmon at 7.45 eV. By axis, the lowest plasmons are: 7.45 eV (a zero at 4.43 eV is too damped) across c and 7.88 eV (a zero at 3.57 eV is too damped) along c.", "Up to 8 eV, the mean ε₂ of the transitions between bands has local peaks of 44 at 0.9 eV and 4.1 at 4.6 eV. For light polarised across c, the ε₂ of the transitions between bands is already over 1 at 0.3 eV, the lowest energy that is looked at, so no onset is given. A clear window, in which it stays under 1 just above the plasmon, is looked for only where the plasmon lies under 5 eV.", "At 633 nm, by axis, ε is −15 + 11i across c and −4.8 + 8.0i along c. Depending on the polarisation, it reflects 76% across c and 55% along c, a contrast of 21 points.", "Between 0.5 and 5 eV, a small sphere of it in water absorbs with its most prominent peak at 3.24 eV, where its cross-section for each volume is 161 μm² per μm³ and ε is −3.4 + 1.6i for the polarisation that absorbs most. The sphere's plasmon needs ε₁ near −3.5 and a small ε₂.", "From 5.26 eV to 6.39 eV, ε₁ is negative for one polarisation and positive for another, and that is the widest of several such stretches. But to count as hyperbolic it has to be larger in size than ε₂ in both, and no such range is 0.05 eV wide. Within that stretch it comes nearest at 5.90 eV, where ε is −0.87 + 2.4i across c and 1.1 + 3.2i along c."]}, "run_times": {"this_property": ["r²SCAN single point with independent-particle optics (6 atoms, 405 k-points, 100 bands, k·p interpolation between the k-points): 58 s on 4 vCPUs (AMD EPYC)."]}}